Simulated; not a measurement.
{"formula": "Ba4PdIn", "space_group": "C2/c", "property": "magnetic ground state among collinear orders", "method": {"name": "r²SCAN", "program": "dft", "known_error": "On metals with no moment on V to Ni or in an f shell in our tests, it told rightly whether a magnet has a net moment or is an antiferromagnet in 4 of 7, gave moments to 7 of 18 that have no magnetic order, and made weak magnets' moments several times too large. Its competing phases and elements may have used any of our builds. Put on one zero, their energies agreed within 0.13 meV per atom in nine of ten, but about one magnetic run in fifty ended in another state."}, "notes": ["The moments are spins alone, and a site's is that within a sphere whose radius is about 0.4 of its atom's shortest bond.", "A label such as Ba1 counts that element's sites, in the structure's order.", "The polarisation is averaged over about 0.1 eV."], "caution": "Some of these results are doubtful; see the notes after them.", "structure": {"cell": {"a": 10.551, "b": 15.316, "c": 7.592, "beta": 121.41}, "sites": [["Ba", "8f", 0.1178, 0.173, 0.0869], ["Ba", "8f", 0.2102, 0.4372, 0.2891], ["Pd", "4e", 0, 1, 0.25], ["In", "4e", 0, 0.6351, 0.25]], "relaxed_in": "r²SCAN", "starting_structure": "a calculated one from the Alexandria database"}, "values": {"magnetic_order": "ferromagnetic", "kind_of_order_is_decided_in_this_method": false, "net_moment_μB_per_formula_unit": 0.7, "magnetisation_T": 0.031, "site_moments_μB": {"Ba1": 0.04, "Ba2": 0.03}, "spin_polarisation_at_fermi_level_percent": 35, "list_of_orders": [{"order": "parallel spins", "energy_meV_per_magnetic_atom": 0}, {"order": "no moments", "energy_meV_per_magnetic_atom": 13.9}]}, "ground_state": {"method": "r²SCAN", "program": "dft", "energy_above_hull_meV_per_atom": 53}, "notes_on_the_results": {"notes": ["A rougher run with slight opposed spins ended close enough in energy to parallel spins that those may not be the lowest, so the kind of order isn't decided.", "By their coarse meshes of k-points, the list's energies can be several meV off.", "DFT often gives a metal weak moments that the real one lacks, so this one's may not be real.", "This is the lowest state found from eight collinear starts. The list's distances and energies, per Ba, are from rougher runs with fewer k-points, on the structure relaxed from parallel spins. With the two compared states relaxed and with the full k-points, the best other state lies 12.1 meV per Ba higher. Most of the moment lies outside the spheres of the atoms that count as magnetic, so these energies aren't couplings between those atoms' spins. One rougher run, whose opposed spins are slight within the atomic spheres, ended 4.9 meV per Ba above parallel spins, and isn't counted among the other states. So parallel spins may lead by less or not at all."]}}